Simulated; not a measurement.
{"reaction": "Zr(vinyl)(NMe2)3 → Zr(NMe2)3 + vinyl", "what": "Loss of vinyl from tris(dimethylamido)(vinyl)zirconium as a radical, in the gas", "ligands": {"vinyl": "vinyl", "NMe2": "dimethylamido"}, "about": "Each species is calculated as one uncharged molecule in vacuum, in its lowest form found, whatever its form in a real solid, liquid or vapour. Molecules are chosen to fill series, and some have never been made.", "series": ["Loss of vinyl from M(vinyl)(NMe2)3 as a radical, in the gas", "Loss of X from Zr(NMe2)3X as a radical, in the gas", "Loss of vinyl from Zr(vinyl)Z3 as a radical, in the gas"], "method": {"program": "The DFT code, in Gaussian basis sets, with all electrons and scalar relativity (X2C).", "structures": "Shapes, conformers and spins were searched with the learned potential OrbMol-v2. The lowest few of each spin were then relaxed in PBE0-D3(BJ), which also gave the harmonic vibrations. That used x2c-TZVPPall on C and H, and the energies' basis on other atoms.", "energies": "Single points on those structures, each with a search for lower electronic states, in x2c-TZVPPall (quadruple zeta from K on) with added diffuse functions, and with no counterpoise correction. Open shells are unrestricted, and so is a singlet where that lowers it. Each species has the spin that is lowest in ωB97M-V, which is the main method. ωB97M(2) is a double hybrid. Its second-order term can fail badly for a partly filled d shell, above all in the first row.", "CCSD(T)": "On restricted Hartree–Fock orbitals, in x2c-TZVPPall, plus MP2's change on going to x2c-QZVPPall with added diffuse functions. Hf to Hg instead have cc-pwCVTZ-PP and cc-pwCVQZ-PP, with core potentials. The valence is correlated, with any shells just under it, and the rest is frozen. It isn't extrapolated to a complete basis.", "thermal_terms": "An ideal gas at 1 bar, of rigid rotors with PBE0-D3(BJ)'s unscaled harmonic vibrations. The entropy of modes under about 100 cm⁻¹ is damped by Grimme's formula. Only one conformer counts, so entropies and free energies of floppy molecules are rough. All the methods share these terms, and the spin–orbit shift.", "charges_and_bond_orders": "Intrinsic charges and spin populations come from the DFT code's own form of intrinsic atomic orbitals, and bond orders are Wiberg–Mayer indices in similar orbitals.", "spin_orbit_coupling": "Its shift is that of self-consistent two-component PBE0, in a triple-zeta basis with spin–orbit core potentials on heavy atoms. A light degenerate radical has its first-order lowering instead, and a free F, Cl or Br atom has its hydride's shift plus that lowering (an atom's from the DFT code's built-in PBE atom)."}, "check_against_measurements": "This reaction counts as unchecked, as the check had too few cases like it. On 30 measured transition metals' bond enthalpies (nearly all to F, Cl or methyl, and none of them to Zr or Hf), ωB97M-V is off by a mean of 18 kJ/mol (4.8%), and passes the marks that were set beforehand.", "check_of_the_search": "Of 139 random reactions that were searched again, with 2.5 times the effort and other random starts, 0 of 263 species and 2 of 32 saddles came out over 4 kJ/mol lower. The largest fall in a barrier was 41 kJ/mol (13%). The reaction enthalpies moved by a mean of 0.1 kJ/mol (0.04%). That leaves out 1 whose repeat hadn't ended.", "products_less_reactants": {"enthalpy_at_298_K_kJ_per_mol": {"ωB97M-V": 351.6, "PBE0-D3(BJ)": 334.5, "r²SCAN-D4": 321.3, "ωB97M(2)": 350.9, "CCSD(T)": 346.9}, "agreement": "The 5 values agree on its sign. They span 30 kJ/mol, or 9% of ωB97M-V's.", "its_parts_kJ_per_mol": {"ωB97M-V electronic energy": 361.3, "spin–orbit shift": 0.0, "PBE0-D3(BJ) zero-point energy": -11.2, "heating to 298 K": 1.5}, "PBE0-D3(BJ)_entropy_at_298_K_J_per_mol_K": 166, "ωB97M-V_Gibbs_energy_at_1_bar_kJ_per_mol": {"298 K": 302, "500 K": 267, "700 K": 232}, "D3(BJ)_dispersion's_part_of_PBE0's_value_kJ_per_mol": 16.5}, "the_broken_bond_in_PBE0-D3(BJ)": {"ligand": "vinyl", "distances_Å": {"Zr–C": 2.258}, "bond_order": 0.75, "relaxed_force_constant_N_per_m": 172, "ligand's_intrinsic_charge_e": -0.45, "ligand's_Bader_charge_e": -0.63, "electronic_energy_to_part_the_unrelaxed_fragments_kJ_per_mol": 384, "their_relaxation_afterwards_kJ_per_mol": {"the rest": -11, "the ligand": -28}}, "ceilings_on_the_rate": {"method": "A rough ceiling, as no path was searched: the equilibrium constant, times the rate at which the two products would rejoin if every collision of hard spheres 5 Å across did so, and at most kT/h. A barrier to rejoining, a change of spin or the need to line up makes the real rate lower, perhaps by powers of ten. It's the forward rate alone, in the high-pressure limit, so a small molecule at a reactor's pressure can be far slower, and a surface far faster. The rates aren't checked against measurements, and an error of 10 kJ/mol changes one 8-fold at 300 °C. The methods share their entropies, whose error can be tenfold too, and isn't in the spread.", "200 °C": {"log10_of_the_rate_per_s": {"ωB97M-V": -20.1, "PBE0-D3(BJ)": -18.2, "r²SCAN-D4": -16.8, "ωB97M(2)": -20.0, "CCSD(T)": -19.6}, "spread_across_methods_in_powers_of_ten": 3.3, "in_ωB97M-V": {"set_by": "the products' parting", "ΔH_kJ_per_mol": 350, "log10_of_the_prefactor_of_exp(−ΔH/RT)_per_s": 18.6}}, "300 °C": {"log10_of_the_rate_per_s": {"ωB97M-V": -13.3, "PBE0-D3(BJ)": -11.8, "r²SCAN-D4": -10.6, "ωB97M(2)": -13.3, "CCSD(T)": -12.9}, "spread_across_methods_in_powers_of_ten": 2.8, "in_ωB97M-V": {"set_by": "the products' parting", "ΔH_kJ_per_mol": 349, "log10_of_the_prefactor_of_exp(−ΔH/RT)_per_s": 18.5}}, "400 °C": {"log10_of_the_rate_per_s": {"ωB97M-V": -8.6, "PBE0-D3(BJ)": -7.2, "r²SCAN-D4": -6.2, "ωB97M(2)": -8.5, "CCSD(T)": -8.2}, "spread_across_methods_in_powers_of_ten": 2.3, "in_ωB97M-V": {"set_by": "the products' parting", "ΔH_kJ_per_mol": 348, "log10_of_the_prefactor_of_exp(−ΔH/RT)_per_s": 18.4}}}, "species": [{"species": "Zr(vinyl)(NMe2)3", "name": "tris(dimethylamido)(vinyl)zirconium", "formula": "C8H21N3Zr", "spin": "singlet", "starts_relaxed": {"by the learned potential": 40, "by DFT, until clearly higher": 2}, "in_PBE0-D3(BJ)": {"bonds_to_the_centre": [{"ligand": "vinyl", "count": 1, "distances_Å": {"Zr–C": 2.258}, "bond_order": 0.75, "relaxed_force_constant_N_per_m": 172, "ligand's_intrinsic_charge_e": -0.45}, {"ligand": "NMe2", "count": 3, "distances_Å": {"Zr–N": 2.032}, "bond_order": 1.01, "relaxed_force_constant_N_per_m": 291, "ligand's_intrinsic_charge_e": -0.3}], "angles_degrees": {"C–Zr–N": [106, 107], "N–Zr–N": [112, 113]}, "centre's_charge_e": {"intrinsic": 1.35, "Bader": 2.34}, "dipole_moment_D": 1.63, "highest_filled_level_eV": -6.03, "orbital_gap_eV": 5.58, "zero_point_energy_kJ_per_mol": 746.9, "entropy_at_298_K_J_per_mol_K": 594, "strongest_harmonic_infrared_bands_[cm⁻¹,km/mol]": [[980, 238], [2968, 378], [2972, 261], [3008, 242], [3041, 160]], "atoms_Å": "Zr 0.000 0.000 0.000; C -2.357 -1.151 1.788; C -1.229 -0.434 1.844; H -2.981 -1.360 2.657; H -2.724 -1.576 0.854; H -0.970 -0.065 2.842; C 2.433 0.428 1.545; N 1.934 -0.403 0.477; C 2.889 -1.379 0.031; H 2.714 -0.160 2.430; H 3.312 1.014 1.239; H 1.668 1.146 1.874; H 2.468 -1.990 -0.771; H 3.802 -0.906 -0.358; H 3.194 -2.053 0.844; C -0.558 -2.613 -1.155; N -0.715 -1.213 -1.468; C -1.399 -0.987 -2.711; H -0.052 -2.745 -0.189; H -1.526 -3.128 -1.071; H 0.039 -3.142 -1.911; H -2.407 -1.427 -2.709; H -1.500 0.083 -2.905; H -0.856 -1.428 -3.559; C -1.649 2.297 -0.732; N -0.278 1.971 -0.417; C 0.585 3.119 -0.418; H -1.750 2.721 -1.742; H -2.285 1.403 -0.689; H -2.073 3.018 -0.021; H 1.610 2.830 -0.173; H 0.262 3.873 0.314; H 0.606 3.610 -1.401"}}, {"species": "Zr(NMe2)3", "name": "tris(dimethylamido)zirconium", "formula": "C6H18N3Zr", "spin": "doublet", "⟨S²⟩_in_ωB97M-V": 0.752, "starts_relaxed": {"by the learned potential": 32, "by DFT, until clearly higher": 1}, "in_PBE0-D3(BJ)": {"bonds_to_the_centre": [{"ligand": "NMe2", "count": 3, "distances_Å": {"Zr–N": 2.038}, "bond_order": 1.01, "relaxed_force_constant_N_per_m": 280, "ligand's_intrinsic_charge_e": -0.32}], "angles_degrees": {"N–Zr–N": [120]}, "centre's_charge_e": {"intrinsic": 0.97, "Bader": 1.82}, "centre's_intrinsic_spin_population": 1.06, "dipole_moment_D": 0.15, "highest_filled_level_eV": -3.89, "orbital_gap_eV": 3.01, "zero_point_energy_kJ_per_mol": 639.4, "entropy_at_298_K_J_per_mol_K": 526, "strongest_harmonic_infrared_bands_[cm⁻¹,km/mol]": [[549, 135], [982, 383], [1288, 153], [2968, 727], [3006, 228]], "atoms_Å": "Zr 0.000 0.000 0.000; C 1.768 2.464 -0.883; N 0.737 1.900 -0.054; C 0.171 2.877 0.843; H 2.158 1.722 -1.584; H 1.389 3.305 -1.481; H 2.613 2.841 -0.289; H 0.935 3.313 1.503; H -0.584 2.424 1.495; H -0.311 3.705 0.303; C -2.217 -1.719 1.071; N -1.838 -0.353 0.808; C -2.877 0.574 1.168; H -1.401 -2.409 0.830; H -3.095 -2.025 0.484; H -2.457 -1.877 2.132; H -3.108 0.536 2.243; H -2.591 1.600 0.924; H -3.810 0.362 0.627; C 2.380 -1.300 -1.291; N 0.989 -1.499 -0.965; C 0.509 -2.780 -1.409; H 2.557 -1.315 -2.376; H 3.017 -2.074 -0.840; H 2.740 -0.338 -0.911; H -0.555 -2.899 -1.192; H 0.632 -2.901 -2.495; H 1.046 -3.610 -0.926"}}, {"species": "vinyl", "name": "vinyl radical", "formula": "C2H3", "smiles": "[CH]=C", "spin": "doublet", "⟨S²⟩_in_ωB97M-V": 0.762}], "run_times": ["search over shapes, conformers and spins, with the learned potential OrbMol-v2, 3 runs (5 to 33 atoms): 14 to 632 s each on 4 vCPUs (AMD EPYC).", "PBE0-D3(BJ) relaxations and vibrations, in the DFT code, 2 runs (28 to 33 atoms): 262 to 466 s each on 16 vCPUs (AMD EPYC).", "single points in four functionals, with PBE0's charges and bond orders, in the DFT code, 2 runs (28 to 33 atoms): 202 to 250 s each on 16 vCPUs (AMD EPYC).", "PBE0-D3(BJ) relaxations and vibrations, in the DFT code (5 atoms): 19 s on 4 vCPUs (AMD EPYC).", "single points in four functionals, with PBE0's charges and bond orders, in the DFT code (5 atoms): 16 s on 4 vCPUs (AMD EPYC).", "PBE0 single points without and with spin–orbit coupling, in the DFT code (33 atoms): 39 s on 16 vCPUs (AMD EPYC).", "CCSD(T) in a triple-zeta basis, and MP2 in a quadruple-zeta one, in the DFT code, 2 runs (28 to 33 atoms): 53 to 113 s each on one H200.", "PBE0 single points without and with spin–orbit coupling, in the DFT code (28 atoms): 133 s on 8 vCPUs (AMD EPYC).", "PBE0 single points without and with spin–orbit coupling, in the DFT code (5 atoms): 5 s on 4 vCPUs (AMD EPYC).", "CCSD(T) in a triple-zeta basis, and MP2 in a quadruple-zeta one, in the DFT code (5 atoms): 8 s on 4 vCPUs (AMD EPYC).", "PBE0-D3(BJ) single points of the two unrelaxed fragments, in the DFT code (28 atoms): 40 s on 8 vCPUs (AMD EPYC)."]}